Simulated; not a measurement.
{"formula": "C20H14Br4N6O6", "space_group": "P-1", "property": "Bader charges", "method": {"name": "r²SCAN+rVV10, with Bader's analysis of the density", "program": "our DFT code", "known_error": "In our tests on over 100 crystals, our DFT code's and VASP's mean charges of an element differed by 0.01 e in the median, and by about 0.3 e at most, in perchlorates, where our DFT code's match a calculation with all the electrons."}, "notes": ["Sites are numbered by element in the order of the structure's list, and are given only where an element's atoms differ by 0.05 e or more.", "A Bader charge is not an oxidation state: in a salt it's usually smaller, and in an alloy it also counts how the atoms share the space.", "Our own script averages the atoms' charges, and gives any maximum of the density on a bond between two like atoms of a non-metal or metalloid to those atoms."], "caution": "The crystal's structure or ground state is in some doubt; see the notes after the results.", "structure": {"cell": {"a": 8.411, "b": 8.569, "c": 9.634, "alpha": 93.13, "beta": 112.79, "gamma": 114.37}, "sites": [["C", "2i", 0.0419, 0.1296, 0.419], ["C", "2i", 0.0813, 0.2647, 0.3262], ["C", "2i", 0.0843, 0.8886, 0.5159], ["C", "2i", 0.1262, 0.0177, 0.4351], ["C", "2i", 0.1311, 0.3425, 0.9349], ["C", "2i", 0.1884, 0.4509, 0.8432], ["C", "2i", 0.2056, 0.225, 0.9739], ["C", "2i", 0.3162, 0.4353, 0.7921], ["C", "2i", 0.3348, 0.2202, 0.9191], ["C", "2i", 0.4231, 0.1025, 0.9616], ["H", "2i", 0.0314, 0.3493, 0.9769], ["H", "2i", 0.1359, 0.5463, 0.8125], ["H", "2i", 0.1652, 0.1383, 0.0454], ["H", "2i", 0.2743, 0.5001, 0.3403], ["H", "2i", 0.3401, 0.7474, 0.2949], ["H", "2i", 0.3642, 0.5168, 0.7194], ["H", "2i", 0.4306, 0.6579, 0.2247], ["O", "2i", 0.0329, 0.7669, 0.8095], ["O", "2i", 0.2454, 0.4106, 0.4075], ["O", "2i", 0.3202, 0.6328, 0.2515], ["N", "2i", 0.3882, 0.3228, 0.8282], ["N", "2i", 0.4292, 0.0464, 0.09], ["N", "2i", 0.4933, 0.0587, 0.8709], ["Br", "2i", 0.1886, 0.73, 0.5336], ["Br", "2i", 0.2921, 0.0453, 0.3411]], "relaxed_in": "r²SCAN+rVV10", "starting_structure": "a measured one from the Crystallography Open Database"}, "values": {"mean_charges_e": {"C": 0.39, "H": 0.33, "O": -1.23, "N": -0.83, "Br": -0.01}, "charges_of_unlike_sites_e": {"C1": 0.06, "C2": 1.76, "C3": -0.03, "C4": -0.03, "C5": -0.01, "C6": -0.03, "C7": -0.01, "C8": 0.55, "C9": 0.56, "C10": 1.08, "H1": 0.12, "H2": 0.11, "H3": 0.1, "H4": 0.67, "H5": 0.59, "H6": 0.08, "H7": 0.64, "N1": -1.3, "N2": -0.6, "N3": -0.59}, "mean_basin_volumes_Å3": {"C": 8.9, "H": 4.5, "O": 18.4, "N": 13.8, "Br": 31.4}}, "ground_state": {"method": "r²SCAN+rVV10", "program": "our DFT code", "energy_above_hull_meV_per_atom": 332, "magnetic_order": "none"}, "notes_on_the_results": {"notes": ["The remaining notes are on the crystal's structure and ground state.", "Its volume ends 6% smaller than in the measured structure from which it began. The calculation leaves out thermal and zero-point expansion.", "In our tests on crystals of molecules, so narrow a gap in r²SCAN+rVV10 was typically 25 to 40% narrower than HSE06's, which may itself be too narrow."]}, "run_times": {"this_property": ["Our DFT code, r²SCAN+rVV10 single point with Bader charges (50 atoms, 80 k-points): 63 s on 16 vCPUs (Intel Xeon)."]}}